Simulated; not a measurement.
{"formula": "Ca3W2N6", "space_group": "I4/mmm", "property": "relaxed structure and formation energy", "method": {"name": "r²SCAN", "program": "our DFT code", "known_error": "On compounds other than oxides and halides in our tests, it missed measured formation enthalpies by 0.06 eV per atom and volumes by 1.6% on average. Its competing phases and elements may have used one too. Put on one zero, their energies agreed within 0.13 meV per atom in nine of ten, but about one magnetic run in fifty ended in another state."}, "notes": ["The values with spin–orbit coupling rest on a further run, with no atom moved. All the others leave it out. In our tests on six compounds, our DFT code and VASP differed by 0.01 eV per atom on average in the coupling's effect on the formation energy.", "The hull is built from a list of measured and predicted phases of these elements, in the same method. Most of those were relaxed by a learned potential and then loosely by DFT, which in a few left the potential's cell as it was.", "In our tests the cohesive energies of 22 transition metals missed by 0.4 eV per atom on average, and a compound carries its elements' errors in proportion.", "The states at the Fermi level are averaged over about 0.1 eV.", "A label such as Ca1 counts that element's sites, in the structure's order.", "The formation energy is relative to fcc Ca, bcc W and N₂ molecules."], "caution": "Some of these results are doubtful; see the notes after them.", "structure": {"cell": {"a": 3.884, "c": 19.691}, "sites": [["Ca", "2a", 0, 0, 0], ["Ca", "4e", 0, 0, 0.1824], ["W", "4e", 0, 0, 0.3959], ["N", "4e", 0, 0, 0.3042], ["N", "8g", 0, 0.5, 0.0835]], "relaxed_in": "r²SCAN", "before_relaxation": {"source": "a guess, made by putting other elements into another crystal's structure, and relaxing or resizing it with learned potentials", "space_group": "C2", "cell": {"a": 20.036, "b": 3.887, "c": 3.874, "beta": 100.96}, "sites": [["Ca", "2a", 0, 0, 0], ["Ca", "4c", 0.1829, 0.9872, 0.1858], ["W", "4c", 0.1032, 0.4863, 0.6094], ["N", "4c", 0.0821, 0.5061, 0.0786], ["N", "4c", 0.0826, 0, 0.5747], ["N", "4c", 0.1956, 0.4907, 0.6962]]}}, "values": {"formation_energy_eV_per_atom": -1.102, "energy_above_hull_meV_per_atom": 0, "cohesive_energy_eV_per_atom": 5.73, "band_gap_eV": 0.0, "states_at_fermi_level_per_eV_per_atom": 0.08, "unenhanced_sommerfeld_coefficient_mJ_per_K2_per_mol_of_atoms": 0.19, "density_g_per_cm3": 6.39, "volume_Å3_per_atom": 13.5, "magnetic_order": "none", "formation_energy_with_spin_orbit_eV_per_atom": -1.092, "band_gap_with_spin_orbit_eV": 0.0, "states_at_fermi_level_with_spin_orbit_per_eV_per_atom": 0.08, "dimensions_of_bonding": 3, "is_polar": false, "nearest_neighbours_Å": {"W–N": 1.81, "Ca–N": 2.4}, "neighbours": {"Ca1": "8 N at 2.54 Å [CaN₈ cube]", "Ca2": "9 N (1 at 2.40, 4 at 2.75 and 4 at 2.76 Å)", "W": "5 N (1 at 1.81 and 4 at 1.98 Å) [WN₅ square pyramid]", "N1": "1 W at 1.81 Å and 5 Ca (1 at 2.40 and 4 at 2.76 Å)", "N2": "2 W at 1.98 Å (156° apart) and 4 Ca (2 at 2.54 and 2 at 2.75 Å)"}, "shortest_distances_of_other_pairs_Å": {"Ca–W": 3.15, "Ca–Ca": 3.59, "W–W": 3.88}, "lowest_mixture_of_other_formulas": [{"formula": "CaWN2", "space_group": "P6_3/mmc", "share_of_atoms": 0.545, "formation_energy_eV_per_atom": -1.093, "structure_is_from": "our own calculations"}, {"formula": "Ca3WN4", "space_group": "Pmn2_1", "share_of_atoms": 0.364, "formation_energy_eV_per_atom": -1.278, "structure_is_from": "OQMD"}, {"formula": "N2", "space_group": "Pa-3", "share_of_atoms": 0.091, "formation_energy_eV_per_atom": -0.016, "structure_is_from": "the Materials Project"}], "energy_above_that_mixture_meV_per_atom": -40}, "notes_on_the_results": {"notes": ["A learned potential took the relaxation's first steps, and DFT finished it. Its relaxation looked for no distortion of lower symmetry, except any that an order of spins or orbitals brings. A separate calculation of its harmonic phonons, in the same method, gave an imaginary mode. That may mean that the crystal would distort at 0 K, but in a metal or a magnet it can also be only an error of that calculation. These values are for the structure as given.", "The crystal's relaxation began in space group C2 with 11 atoms in the primitive cell, and ended within 0.03 Å of the higher symmetry of space group I4/mmm.", "Through its 8 N, Ca1 shares faces with 2 Ca, edges with 4 Ca and 8 W, and corners with 8 Ca. Through its 9 N, Ca2 shares faces with 5 Ca and 4 W, edges with 4 Ca, and corners with 8 Ca and 1 W. Through its 5 N, W shares faces with 4 Ca, edges with 4 Ca, and corners with 1 Ca and 4 W (W–N–W 156°).", "No other structure of this formula was found to lie lower.", "No lower state came from starting with parallel spins.", "Its electrons could fill whole bands, but these overlap the next by at least 1.08 eV."]}, "run_times": {"relaxation_and_ground_state": ["The learned potential PET-MAD, first guess at the structure, which DFT may not use (11 atoms): 16 s on 4 vCPUs (AMD EPYC).", "Our DFT code, r²SCAN single point, 2 runs (11 atoms): 11 s (243 k-points, light settings) and 21 s (60 k-points, spin-polarised) on 4 vCPUs (AMD EPYC).", "Our DFT code, r²SCAN single point, 2 runs (11 atoms, 243 k-points, spin-polarised, light settings): 10 s each on 16 vCPUs (AMD EPYC).", "Our DFT code, r²SCAN relaxation, 2 runs (11 atoms): 16 s (675 k-points, 7 steps) and 20 s (240 k-points, 8 steps) on 16 vCPUs (AMD EPYC).", "Our DFT code, r²SCAN single point with band energies (11 atoms, 288 k-points, bands at 157 k-points): 8 s on 16 vCPUs (AMD EPYC).", "Our DFT code, r²SCAN single point with density of states (11 atoms, 144 k-points, 1,152-point k-mesh for the density of states): 21 s on 4 vCPUs (AMD EPYC).", "Our DFT code, r²SCAN+SOC single point with density of states (11 atoms, 144 k-points, 1,152-point k-mesh for the density of states): 37 s on 16 vCPUs (AMD EPYC).", "Together these used 32 vCPU-minutes."]}}